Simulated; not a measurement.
{"formula": "TiNbV", "space_group": "P4/nmm", "property": "magnetic ordering temperature, exchange couplings and magnons", "method": {"name": "r²SCAN linear response, with a classical Monte Carlo", "program": "The DFT code and UppASD 6.0.2"}, "notes": ["The spins are turned slightly, with all the electrons free to relax, and the energy is mapped on E = −Σ J e·e over pairs of unit vectors, so a positive J favours parallel spins.", "The model leaves out anisotropy, which can hold a collinear order against a small gain.", "The Curie–Weiss temperature is much rougher than an ordering temperature, and can have the wrong sign where couplings compete.", "A coupling's neighbours are the number of such pairs that an atom of its first site has, on average.", "The remaining notes are on the crystal's structure and ground state.", "r²SCAN can give a metal moments that are too large, or that the real one lacks, and can choose the wrong order.", "r²SCAN's large moments on V made several metals' volumes over 5% too large in our tests."], "caution": "Some of these results are doubtful; see the notes after them.", "structure": {"origin_choice": 2, "cell": {"a": 3.266, "c": 9.347}, "sites": [["Ti", "2c", 0.25, 0.25, 0.2373], ["Nb", "2c", 0.25, 0.25, 0.5826], ["V", "2c", 0.25, 0.25, 0.9327]], "relaxed_in": "r²SCAN", "starting_structure": "a calculated one from the Alexandria database"}, "values": {"neel_temperature_K": null, "mean_field_temperature_K": null, "curie_weiss_temperature_K": -2020, "model_keeps_the_order": false, "magnon_bandwidth_meV": null, "mean_spins_with_what_they_induce_μB": {"V": 2.18}, "chief_couplings": [{"pair": "V–V", "distance_Å": 2.63, "neighbours": 4, "spins": "opposed", "J_meV": -91.4}, {"pair": "V–V", "distance_Å": 3.27, "neighbours": 4, "spins": "parallel", "J_meV": -39.7}, {"pair": "V–V", "distance_Å": 4.62, "neighbours": 4, "spins": "parallel", "J_meV": 3.8}, {"pair": "V–V", "distance_Å": 5.31, "neighbours": 8, "spins": "opposed", "J_meV": -1.8}, {"pair": "V–V", "distance_Å": 8.42, "neighbours": 4, "spins": "opposed", "J_meV": 1.3}, {"pair": "V–V", "distance_Å": 8.42, "neighbours": 8, "spins": "opposed", "J_meV": 0.1}]}, "ground_state": {"method": "r²SCAN", "program": "dft", "energy_above_hull_meV_per_atom": 68, "magnetic_order": "antiferromagnetic"}, "notes_on_the_results": {"notes": ["The state that began with all its spins parallel has moments of quite other sizes, and lies 88 meV per spin above this order in r²SCAN, which is far less than in the model. So its spins don't follow the model, and none of these values can be relied on.", "In this calculation it is a metal. The moment on Ti (0.37 μB) counts as induced, and not as a spin. Induced moments are by Hirshfeld's partitioning.", "All of one atom's couplings add up to: V +238 meV. In such a sum each counts as positive where it favours this order. The model fades them out between 12 and 24 Å, and each sum is of the faded ones, though the chief couplings are given whole. In the model, parallel spins lie 380 meV per spin above this order, with the structure held.", "Cooled in UppASD, the model ends in another collinear order, 5.3 meV per spin below this order. That gain is 4.3% of the cooled state's energy. In that state the V–V pairs at 9.35 Å that are parallel in this order have a mean cosine of −1.00, and the V–V pairs at 11.86 Å that are parallel in this order have a mean cosine of −1.00.", "In a classical Monte Carlo (UppASD) the cooled state orders at 448 K, against 961 K in mean field. Since that state isn't the collinear order that was calculated, neither of its temperatures is given as a value.", "The response is on a k-mesh of 972 points, with a smearing of 0.1 eV.", "A metal's distant couplings converge slowly. In our test on 142 metals of up to 16 atoms, by the force theorem, a k-mesh 1.5 times as fine, with the couplings faded out by 36 Å, changed the mean-field temperature by a median 1%. It changed those stiffnesses and magnon speeds that we would give as values by a median 3%, and one in ten by over 14%, and it reversed the order's stability against small turns in 9 of the metals."]}, "run_times": {"this_property": ["r²SCAN single point (6 atoms, 128 k-points, spin-polarised, light settings): 6 s on 4 vCPUs (Intel Xeon).", "r²SCAN single point with exchange couplings (6 atoms, 972 k-points, spin-polarised): 19 min on 8 vCPUs (Intel Xeon).", "UppASD, classical Heisenberg Monte Carlo temperature scan with the model's ground state (2 spins and 1,188 couplings per cell, supercells of some thousands of spins): 7.8 min on 4 vCPUs (AMD EPYC).", "Together these used 3.1 vCPU-hours."]}}